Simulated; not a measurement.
{"formula": "C22H30N12NiO8", "space_group": "P-1", "property": "effective masses", "method": {"name": "r²SCAN+rVV10 without spin–orbit coupling or phonons, as the bare bands' conductivity masses, averaged over each edge's carriers at 300 K", "program": "The DFT code and BoltzTraP2 26.3.1"}, "notes": ["A carrier's mass is the harmonic mean over directions.", "The distance to the next band is the least at one k-point, among the states within 0.1 eV of the edge.", "A density-of-states mass is that of one band with both spins which would hold as many carriers.", "The moments are held in their order, which a real crystal may have lost at 300 K. Another order, even of nearly the same energy, can halve or double a heavy mass.", "Values are capped at 50 mₑ. A heavier mass is only rough, and the interpolation's noise can make it far too light.", "Coordinates of k are in the reciprocal axes of the conventional cell.", "The remaining notes are on the crystal's structure and ground state.", "Without a U, the gap in r²SCAN+rVV10 of a compound with moments on an open d shell can be several times too narrow.", "r²SCAN+rVV10 can choose the wrong magnetic order, or give one to a crystal that really has none."], "caution": "Some of these results are doubtful; see the notes after them.", "structure": {"cell": {"a": 8.365, "b": 8.449, "c": 11.211, "alpha": 83.13, "beta": 69.85, "gamma": 60.99}, "sites": [["Ni", "1a", 0, 0, 0], ["C", "2i", 0.1635, 0.6013, 0.9684], ["C", "2i", 0.1766, 0.7476, 0.4698], ["C", "2i", 0.1687, 0.3406, 0.6472], ["C", "2i", 0.233, 0.6806, 0.1266], ["C", "2i", 0.2518, 0.4198, 0.9933], ["C", "2i", 0.2833, 0.8282, 0.6216], ["C", "2i", 0.3286, 0.5015, 0.1551], ["C", "2i", 0.3356, 0.3686, 0.0884], ["C", "2i", 0.3931, 0.1974, 0.4337], ["C", "2i", 0.4179, 0.8508, 0.6529], ["C", "2i", 0.5055, 0.7012, 0.4175], ["O", "2i", 0.2086, 0.0571, 0.0151], ["O", "2i", 0.268, 0.1751, 0.4152], ["O", "2i", 0.3832, 0.961, 0.1923], ["O", "2i", 0.4512, 0.3643, 0.6886], ["N", "2i", 0.1199, 0.8837, 0.7205], ["N", "2i", 0.1515, 0.7301, 0.0351], ["N", "2i", 0.1585, 0.9374, 0.8113], ["N", "2i", 0.3244, 0.7566, 0.5051], ["N", "2i", 0.3334, 0.9204, 0.7744], ["N", "2i", 0.3591, 0.2779, 0.549], ["H", "2i", 0.0512, 0.7799, 0.5547], ["H", "2i", 0.0795, 0.3162, 0.6088], ["H", "2i", 0.0983, 0.6472, 0.8941], ["H", "2i", 0.1044, 0.4846, 0.6715], ["H", "2i", 0.1354, 0.8453, 0.3985], ["H", "2i", 0.1825, 0.2657, 0.7325], ["H", "2i", 0.2193, 0.7897, 0.178], ["H", "2i", 0.2323, 0.6118, 0.4307], ["H", "2i", 0.2653, 0.0184, 0.084], ["H", "2i", 0.2534, 0.3208, 0.9396], ["H", "2i", 0.3134, 0.0097, 0.934], ["H", "2i", 0.3379, 0.0404, 0.2665], ["H", "2i", 0.3979, 0.468, 0.2269], ["H", "2i", 0.4058, 0.2278, 0.11], ["H", "2i", 0.4491, 0.8385, 0.2182]], "relaxed_in": "r²SCAN+rVV10", "starting_structure": "a measured one from the Crystallography Open Database"}, "values": {"electron_mass_mₑ": 6.3, "electron_masses_by_direction_mₑ": {"at 23° from [11−1]": 3.9, "at 10° from [011]": 7.5, "at 22° from [1−10]": 12}, "electron_density_of_states_mass_mₑ": 4.0, "effective_density_of_conduction_states_at_300_K_per_cm3": 2e+20, "conduction_bottom_at": "zone-boundary point k = (0, 0.5, −0.5)", "distance_to_the_next_conduction_band_of_its_spin_eV": 0.13, "distance_to_the_conduction_bottom_of_the_other_spin_eV": 0.02, "hole_mass_mₑ": "over 50", "hole_masses_by_direction_mₑ": {"at 22° from the normal to the ac plane": "over 50", "at 14° from [01−1]": "over 50", "at 6° from a": "over 50"}, "hole_density_of_states_mass_mₑ": 12, "effective_density_of_valence_states_at_300_K_per_cm3": 1e+21, "valence_top_at": "zone-boundary point k = (0.5, 0, 0)", "distance_to_the_next_valence_band_of_its_spin_eV": 0.76, "distance_to_the_valence_top_of_the_other_spin_eV": 0.56}, "ground_state": {"method": "r²SCAN+rVV10", "program": "dft", "energy_above_hull_meV_per_atom": 186, "magnetic_order": "ferromagnetic", "kind_of_order_is_decided_in_this_method": false}, "notes_on_the_results": {"notes": ["Holes, whose edge lies at the zone-boundary point k = (0.5, 0, 0): 170 mₑ at 22° from the normal to the ac plane, 440 at 14° from [01−1] and 680 at 6° from a, with a harmonic mean of 310. Their density-of-states mass, that of one band with both spins which would hold as many carriers as all their valleys do, is 12.0 mₑ. At the edge's own wavevector, the next band of its spin lies 0.78 eV lower. Among the states within 0.1 eV of the edge, that vertical distance falls to about 0.76 eV. The other spin's edge lies about 0.56 eV lower.", "HSE06 puts the valence top at zone-boundary point k = (0, 0, 0.5), so the holes' masses may differ from these.", "The remaining notes are on the crystal's structure and ground state.", "The magnetic order is undecided, since the lowest states are too close to rank with confidence. The spins lie 8.4 Å or more apart and hardly couple, so they would be paramagnetic at all but the lowest temperatures."], "on_the_method": {"known_error": "We have no test on magnets or on crystals of molecules or on bands as narrow as its electrons' and holes', whose masses depend strongly on the functional, and whose real carriers often hop as small polarons."}}, "run_times": {"this_property": ["r²SCAN+rVV10 single point with band energies, 4 runs (73 atoms, 80 k-points, spin-polarised): from 1.7 min to 6.5 min (both of those: bands at 320 k-points) on 16 vCPUs, summing to 14 min.", "BoltzTraP2, band interpolation and Boltzmann transport (73 atoms, 9 bands, 294 irreducible k-points): 4 s on 4 vCPUs (Intel Xeon).", "Together these used 3.7 vCPU-hours."]}}